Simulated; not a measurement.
{"formula": "SbSeF", "space_group": "P3m1", "property": "point defect", "of": {"defect": "F vacancy"}, "method": {"name": "HSE06 supercell at one k-point, with the atoms held where r²SCAN+rVV10 left them after a search in PBEsol, and corrected for its size", "program": "VASP 6.6.1, with our DFT code for the band gap and the permittivities, and pydefect 0.10.1 for the correction", "known_error": "Seven anion vacancies' levels were 0.5 eV from measured ones on average."}, "notes": ["Charges from +1 to −1 were calculated, in a supercell of 54 atoms whose images lie 11.6 Å apart. There, at one mean-value k-point, away from Γ, VASP relaxed seven defect structures with PBEsol, and then, with r²SCAN+rVV10, the best at each charge that the defect held. A relaxation stops, often at its first step in the second functional, once it is predicted to gain under 4 meV more in the first or 8 meV in the second, and that gain is counted. One that runs out of steps may have up to 50 meV left. The size correction (after Kumagai and Oba) uses a static permittivity taken as 9 to over 200 by axis. In our DFT code's perturbation theory with r²SCAN a polar vibration is imaginary, at 31i cm⁻¹, so the crystal has no static permittivity of its own, and that vibration is taken as real and very soft.", "A shallow level's depth isn't the hybrid's own, since the model takes its mass and permittivity from the study in r²SCAN.", "The remaining notes are on the crystal's structure and ground state.", "With spin–orbit coupling a gap in r²SCAN+rVV10 is usually too narrow, so it needn't be nearer the real one than the gap without."], "caution": "Some of these results are doubtful; see the notes after them.", "values": {"host_band_gap_eV": 1.21, "stable_charges": [1, 0], "transition_levels": [{"charges": "+1/0", "above_valence_band_eV": 1.21, "below_conduction_band_eV": 0.0, "kind": "shallow donor"}]}, "structure": {"cell": {"a": 3.95, "c": 4.698}, "sites": [["Sb", "1a", 0, 0, 0], ["Se", "1b", "1/3", "2/3", 0.3323], ["F", "1c", "2/3", "1/3", 0.8361]], "relaxed_in": "r²SCAN+rVV10", "starting_structure": "a calculated one from the Alexandria database"}, "ground_state": {"method": "r²SCAN+rVV10", "program": "our DFT code", "energy_above_hull_meV_per_atom": 105, "magnetic_order": "none"}, "notes_on_the_results": {"notes": ["The perfect crystal gains by a distortion that a defect or a carrier set off in another calculation, so it is probably unstable at 0 K, and these numbers are for the undistorted form.", "VASP then ran HSE06 on three of the defect's structures and on the perfect cell, with the atoms held. Those are the states that were stable in r²SCAN or might become so, and the hybrid hasn't tested any other charge. The valence-band top is the perfect cell's highest level, moved by r²SCAN's step from its k-point to the true top, and the gap of 1.2 eV is HSE06's by our DFT code. These values leave out spin–orbit coupling, which narrows the ground state's gap by 0.11 eV.", "As the Fermi level rises through the gap, the defect's charge goes from +1 to 0. (+1/0) is shallow: no deeper state of its electron was found, and a hydrogen-like model with a calculated band mass of 0.23 free-electron masses binds it by under 0.01 eV. No negative state was found to be stable in the gap (though the crossing (+1/−1) lies only 0.21 eV inside the conduction band).", "Counting from the valence-band top, the study from r²SCAN+rVV10's energies, in the same gap, has (+1/0) shallow, under 0.01 eV from the conduction-band bottom by a hydrogen-like model.", "At a charge of +1, its 3 nearest Sb (at first 2.41 Å away) move by up to 0.2 Å outwards.", "The remaining notes are on the crystal's structure and ground state.", "At its size, the gap in r²SCAN+rVV10 is typically 20 to 40% too narrow, by our tests, and can be under half the real one."]}, "run_times": {"this_property": ["Our DFT code, r²SCAN single point, 2 runs (3 atoms): 4 s (144 k-points) and 6 s (800 k-points) on 4 vCPUs (AMD EPYC).", "Our DFT code, r²SCAN single point with band energies, 4 runs (3 atoms): from 5 s (448 k-points, bands at 3 k-points) to 11 s (288 k-points, bands at 4 k-points) on 4 vCPUs, summing to 31 s.", "Our DFT code, HSE06 single point with band energies (3 atoms, 288 k-points, bands at 1 k-point): 64 s on 16 vCPUs (Intel Xeon).", "Our DFT code, r²SCAN DFPT Γ-point phonons, permittivity and Born charges with their ground state (3 atoms, 448 k-points, 1,210-point k-mesh for the density and further k-points of its own for the field's response): 81 s on 4 vCPUs (Intel Xeon).", "Our DFT code, r²SCAN DFPT Γ-point phonons with their ground state (3 atoms, 1,764 k-points): 12 s on 16 vCPUs (AMD EPYC).", "pydefect, finite-size charge corrections, 16 runs: 2 to 4 s each on 4 vCPUs (AMD EPYC), summing to 50 s.", "Its runs, timed or not, include those on the perfect crystal, and the semilocal search for the defect's structures."]}}